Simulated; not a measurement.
{"formula": "Sc3Zr3NiTe2", "space_group": "P-62m", "property": "plasma frequency and Fermi velocity", "method": {"name": "r²SCAN", "program": "The DFT code and BoltzTraP2 26.3.1", "known_error": "In our tests on 28 metals, its plasma frequencies missed the measured ones by 13% in the median and were mostly too high, most of all in the magnets Fe and FeSn, at 1.7 and 2.6 times the measured."}, "notes": ["BoltzTraP2 interpolated the bands from 120 irreducible k-points. The sums over the Fermi surface are at 300 K, without spin–orbit coupling. The plasma frequency is Drude's, unscreened. All electrons are taken to have one mean free path λ, which isn't calculated. Correlations that make electrons heavier are left out."], "structure": {"cell": {"a": 7.761, "c": 3.732}, "sites": [["Sc", "3f", 0.398, 0, 0], ["Zr", "3g", 0.7644, 0, 0.5], ["Ni", "1a", 0, 0, 0], ["Te", "2d", "1/3", "2/3", 0.5]], "relaxed_in": "r²SCAN", "starting_structure": "a calculated one from the Open Quantum Materials Database"}, "values": {"plasma_frequency_eV": 2.89, "rms_fermi_velocity_1e5_m_per_s": 2.9, "resistivity_times_mean_free_path_1e-16_ohm_m2": 18.2, "lowest_plasma_frequency_eV": 1.93, "highest_plasma_frequency_eV": 4.2, "resistivity_times_mean_free_path_along_best_axis_1e-16_ohm_m2": 8.77, "resistivity_times_mean_free_path_along_worst_axis_1e-16_ohm_m2": 39.5}, "ground_state": {"method": "r²SCAN", "program": "dft", "energy_above_hull_meV_per_atom": 10, "magnetic_order": "none"}, "notes_on_the_results": {"notes": ["The plasma frequency is 1.93 eV in the ab plane and 4.20 along c, with a root mean square of 2.89. On their own k-mesh, these sums have 0.82 states per eV and atom at the Fermi level.", "The resistivity times λ is 39.5 × 10⁻¹⁶ Ω m² in the ab plane and 8.77 along c, with a harmonic mean of 18.2."]}, "run_times": {"this_property": ["r²SCAN single point with band energies (9 atoms, 275 k-points, bands at 49 k-points): 22 s on 4 vCPUs (AMD EPYC).", "r²SCAN single point with band energies, 2 runs (9 atoms, 275 k-points): 12 s (bands at 120 k-points) and 22 s (bands at 320 k-points) on 16 vCPUs (AMD EPYC).", "BoltzTraP2, band interpolation and Boltzmann transport, 2 runs (9 atoms, 7 bands): 4 s (49 irreducible k-points) and 4 s (120 irreducible k-points) on 4 vCPUs (AMD EPYC).", "Together these used 11 vCPU-minutes."]}}